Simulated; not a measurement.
{"material": "amorphous Si₃₅Ge₂₉Se₃₆", "family": "infrared chalcogenide glasses", "design": {"base": "Ge", "second": "Se", "second_percent": 36, "third": "Si", "third_percent": 35, "fourth": null, "fourth_percent": 0}, "nominal_atomic_percent": {"Ge": 29.0, "Se": 36.0, "Si": 35.0}, "method": "One cell of this glass, which learned potentials quenched from the melt and DFT then relaxed. One cell's values scatter about the glass's. The melts were cooled under a load, which was chosen to bring six trial glasses near their measured densities. So fast a quench leaves more disorder than a real glass has, and the composition may really crystallise or unmix. VASP then calculated the cells in r²SCAN+rVV10 at one k-point, without spin. A cell counts as relaxed if no force is over 0.15 eV/Å. A learned potential proposes how the ions follow a strain or a field, and directions in which it slides are pinned. That can leave one cell's modulus a fifth too high. The moduli are Voigt's averages, an upper bound. Neighbours are counted within 0.4 Å of the sum of their covalent radii but not across four-membered rings, and their means are over the atoms. The mean bond length averages each kind of bond's median. The formation energy is from the elements' crystals and molecules, whose runs had their own cutoff and k-meshes, with no correction. The electrons' responses are plain r²SCAN's. The spectrum is of independent electrons on a finer mesh, with the empty bands raised by HSE06's shift. Tauc's line is fitted where α is 100,000 to 400,000 per cm. The index is at 1550 nm, from that spectrum alone. The index leaves out the defects' absorption, below the Tauc gap or under 0.25 eV in r²SCAN. A nearly gapless cell's index can be a fifth from the others'.", "check_against_measurements": {"summary": "Against measurements on chalcogenide films and glasses, this method's mean error, and its root-mean-square error in a change, were: density 3% low and 4% (32 cases, and 1 with no value); Young's modulus 14% low and 20% (32 cases); index 7% high and 11% (18 cases); dielectric constant κ 4% high and 24% (8 cases, and 2 with no value); Tauc gap 22% low and 29% (27 cases). Over amorphous materials of all sorts, they were 1% high and 2% for 50 bond lengths, and 1% high and 13% for 53 coordination numbers. Between like materials the Tauc gap did no better than predicting no change. There were too few cases to judge dielectric constant κ. No formation energy or thermal conductivity was compared.", "properties": {"density": {"bar": "met", "least_change_taken_as_resolved": "10%"}, "Young's modulus": {"bar": "missed, with an error in a change of 20%, against a bar of 13% and 44% for predicting no change", "least_change_taken_as_resolved": "22%"}, "refractive index": {"bar": "missed, with an error in a change of 11%, against a bar of 3.5% and 22% for predicting no change", "least_change_taken_as_resolved": "13%"}, "mean bond length": {"bar": "missed, with an error in a change of 2.7% among films, against a bar of 2% and 22% for predicting no change", "least_change_taken_as_resolved": "4%"}, "mean coordination number": {"bar": "missed, with an error in a change of 13% (15% among films), against a bar of 10% and 69% for predicting no change", "least_change_taken_as_resolved": "17%"}}, "failed": {"Tauc gap, between like materials": "an error in a change of 29%, against a bar of 9% and 24% for predicting no change"}}, "doubts": ["Its gap in r²SCAN is under 0.25 eV on the spectrum's finer mesh, and defect levels often inflate such a cell's ε∞, which here is 10.4."], "atoms_in_the_cell": {"Ge": 29, "Se": 36, "Si": 35}, "density_g_per_cm3": 4.006, "youngs_modulus_gpa": 54.724, "mean_coordination": 3.24, "mean_bond_length_angstrom": 2.385, "formation_energy_ev_per_atom": -0.083, "static_dielectric_constant": 13.568, "refractive_index": 3.327, "tauc_gap_ev": 0.977, "bulk_modulus_gpa": 37.59, "shear_modulus_gpa": 21.761, "electronic_dielectric_constant": 10.406, "hse06_gap_between_levels_at_gamma_ev": 0.536, "failures": [], "structure_from_the_learned_potential": {"cubic_cell_side_angstrom": 13.506, "positions_angstrom": {"Ge": [[2.251, 13.225, 11.041], [10.451, 12.274, 1.111], [3.847, 1.648, 3.938], [10.1, 11.214, 3.281], [11.127, 7.229, 12.145], [2.929, 3.698, 2.903], [12.93, 7.471, 1.746], [12.653, 12.13, 8.015], [6.69, 11.022, 1.061], [12.292, 7.265, 8.642], [1.649, 10.873, 11.734], [12.376, 1.974, 2.535], [8.232, 9.558, 12.223], [1.644, 8.582, 6.426], [9.85, 8.57, 10.622], [11.436, 10.531, 13.285], [7.995, 9.779, 2.821], [13.468, 5.281, 0.592], [0.204, 9.285, 10.445], [9.094, 4.788, 10.16], [5.274, 11.229, 12.546], [0.74, 10.199, 8.212], [8.103, 6.197, 0.39], [5.292, 3.163, 10.693], [11.507, 10.408, 10.83], [10.127, 13.097, 4.94], [0.029, 6.921, 11.631], [0.308, 10.777, 0.276], [6.661, 4.94, 9.681]], "Se": [[4.107, 6.962, 1.486], [9.713, 6.838, 8.806], [7.306, 2.504, 5.665], [13.247, 5.398, 9.767], [9.893, 6.716, 3.82], [9.15, 12.169, 8.556], [3.486, 6.298, 11.222], [1.212, 9.037, 1.622], [3.204, 5.313, 4.649], [2.119, 0.084, 4.446], [6.943, 11.056, 10.853], [3.047, 10.971, 8.227], [1.23, 3.396, 6.148], [4.724, 11.751, 2.345], [7.922, 2.869, 12.822], [13.408, 2.146, 9.198], [9.745, 2.599, 9.313], [4.139, 1.398, 0.406], [13.439, 11.232, 4.796], [6.579, 7.684, 12.601], [6.159, 12.727, 5.517], [0.735, 12.946, 1.211], [3.604, 9.599, 12.278], [6.785, 5.531, 3.784], [6.171, 5.285, 7.353], [3.125, 9.55, 4.827], [11.162, 3.423, 5.514], [2.71, 6.869, 7.731], [13.106, 6.585, 5.631], [5.713, 8.564, 9.077], [3.582, 3.003, 9.015], [1.631, 3.418, 12.464], [10.408, 9.556, 6.414], [10.451, 3.523, 1.981], [7.054, 9.362, 5.028], [6.317, 0.208, 8.809]], "Si": [[6.123, 0.916, 10.939], [11.038, 12.533, 9.818], [5.028, 8.31, 5.171], [10.62, 11.77, 6.866], [11.713, 9.907, 4.527], [5.631, 6.873, 10.599], [6.703, 4.692, 1.683], [0.618, 0.429, 7.865], [3.831, 4.263, 12.303], [2.659, 13.166, 8.654], [12.206, 0.37, 0.833], [0.453, 3.871, 2.576], [8.123, 2.851, 1.577], [10.303, 1.02, 10.974], [0.663, 1.6, 11.295], [4.945, 7.24, 7.346], [8.199, 12.902, 0.642], [0.58, 1.238, 5.699], [9.854, 5.294, 12.392], [4.377, 13.443, 12.159], [4.36, 4.684, 1.103], [7.901, 0.493, 4.714], [11.476, 3.929, 13.387], [4.384, 1.121, 8.009], [13.166, 4.376, 4.81], [5.296, 1.358, 5.832], [9.139, 7.829, 1.924], [11.981, 7.665, 3.889], [4.769, 6.595, 3.638], [7.464, 0.773, 2.39], [8.178, 0.652, 12.111], [5.113, 0.468, 2.268], [12.036, 1.75, 12.441], [11.03, 8.399, 0.672], [11.873, 1.329, 4.777]]}}, "structure_relaxed_by_dft": {"cubic_cell_side_angstrom": 13.497, "positions_angstrom": {"Ge": [[2.228, 13.203, 11.034], [10.429, 12.267, 1.093], [3.853, 1.67, 3.939], [10.088, 11.189, 3.27], [11.182, 7.218, 12.113], [2.887, 3.678, 2.862], [12.949, 7.44, 1.727], [12.577, 12.175, 8.003], [6.668, 11.038, 1.05], [12.417, 7.234, 8.695], [1.631, 10.848, 11.678], [12.371, 1.988, 2.567], [8.19, 9.604, 12.229], [1.652, 8.523, 6.472], [9.779, 8.531, 10.656], [11.433, 10.508, 13.267], [7.973, 9.79, 2.795], [0.041, 5.266, 0.589], [0.149, 9.321, 10.355], [9.158, 4.79, 10.165], [5.249, 11.247, 12.543], [0.668, 10.249, 8.12], [8.075, 6.203, 0.376], [5.34, 3.174, 10.701], [11.44, 10.393, 10.815], [10.117, 13.081, 4.926], [0.147, 7.045, 11.623], [0.324, 10.776, 0.256], [6.739, 4.943, 9.693]], "Se": [[4.111, 6.949, 1.504], [9.826, 6.804, 8.776], [7.341, 2.47, 5.714], [13.42, 5.4, 9.806], [9.885, 6.695, 3.792], [9.092, 12.101, 8.534], [3.501, 6.274, 11.174], [1.205, 9.081, 1.67], [3.193, 5.277, 4.641], [2.178, 0.032, 4.482], [6.925, 11.094, 10.831], [2.985, 11.006, 8.106], [1.279, 3.341, 6.175], [4.645, 11.757, 2.289], [7.879, 2.869, 12.805], [13.365, 2.148, 9.197], [9.689, 2.567, 9.3], [4.017, 1.399, 0.45], [13.432, 11.166, 4.872], [6.538, 7.7, 12.6], [6.116, 12.726, 5.489], [0.735, 12.953, 1.213], [3.593, 9.605, 12.241], [6.801, 5.506, 3.797], [6.219, 5.248, 7.354], [3.077, 9.468, 4.807], [11.204, 3.45, 5.565], [2.733, 6.875, 7.811], [13.08, 6.583, 5.639], [5.743, 8.549, 9.054], [3.585, 3.029, 9.044], [1.644, 3.425, 12.392], [10.363, 9.522, 6.405], [10.426, 3.544, 2.007], [7.03, 9.372, 5.015], [6.325, 0.28, 8.776]], "Si": [[6.105, 0.916, 10.925], [10.97, 12.53, 9.815], [5.019, 8.282, 5.158], [10.573, 11.741, 6.847], [11.689, 9.863, 4.524], [5.661, 6.858, 10.596], [6.696, 4.672, 1.694], [0.597, 0.442, 7.871], [3.853, 4.255, 12.273], [2.635, 13.177, 8.645], [12.191, 0.387, 0.852], [0.414, 3.878, 2.599], [8.115, 2.835, 1.566], [10.284, 1.022, 10.978], [0.664, 1.592, 11.286], [4.973, 7.204, 7.344], [8.174, 12.905, 0.626], [0.599, 1.196, 5.692], [9.869, 5.307, 12.402], [4.352, 13.47, 12.176], [4.363, 4.657, 1.088], [7.889, 0.477, 4.693], [11.501, 3.947, 13.417], [4.356, 1.15, 8.013], [13.221, 4.362, 4.828], [5.285, 1.381, 5.84], [9.123, 7.834, 1.914], [11.981, 7.643, 3.854], [4.769, 6.549, 3.651], [7.438, 0.778, 2.382], [8.152, 0.649, 12.09], [5.096, 0.473, 2.264], [12.021, 1.76, 12.443], [11.029, 8.373, 0.668], [11.863, 1.342, 4.789]]}}, "run_times": ["melt and quench on a learned NEP in LAMMPS, and an anneal on PET-MAD-S 1.6, 6 runs (100 atoms): 1,094 to 1,544 s each on 4 vCPUs (AMD EPYC, Intel Xeon).", "r²SCAN+rVV10 relaxation in VASP, 6 runs (100 atoms): 377 to 606 s each on 16 vCPUs (AMD EPYC, Intel Xeon).", "r²SCAN response to a field in VASP, 4 runs (100 atoms): 836 to 1,603 s each on 16 vCPUs (AMD EPYC, Intel Xeon).", "r²SCAN+rVV10 force constants in VASP, 4 runs (100 atoms): 348 to 495 s each on 16 vCPUs (AMD EPYC).", "r²SCAN+rVV10 elastic constants in VASP, 6 runs (100 atoms): 544 to 857 s each on 16 vCPUs (AMD EPYC, Intel Xeon).", "HSE06 levels in VASP, 4 runs (100 atoms): 97 to 169 s each on 16 vCPUs (AMD EPYC, Intel Xeon).", "r²SCAN optical spectrum in VASP, 4 runs (100 atoms): 295 to 584 s each on 16 vCPUs (AMD EPYC, Intel Xeon)."]}